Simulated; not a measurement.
{"material": "amorphous Si₀.₆Al₀.₄O₁.₅₄N₀.₁₇ on GaN", "family": "amorphous insulators on GaN and silicon carbide", "design": {"channel": "GaN", "host": "Si", "guest": "Al", "share": 0.4, "nitrogen": 0.1}, "what": "one periodic stack of amorphous Si₀.₆Al₀.₄O₁.₅₄N₀.₁₇ and GaN(0001), with two interfaces", "formula": "Al19Ga120H18N129O80Si28", "method": "Quenched from the melt with the learned potential PET-MAD, and partly relaxed in r²SCAN with the channel's inner planes held. The barriers use this stack's line-up, HSE06 edges for the channel, and dielectric-dependent PBE0 edges for the vibrating glass. The channel is two mirrored halves, whose backs are capped with hydrogen and face each other across a gap.", "check_against_measurements": {"summary": "Barriers for holes were compared with 18 photoemission values from three groups, mostly of simple oxides on GaN. A change of insulator within one group's values was 0.63 eV off, against 1.03 eV for predicting no change, but among the metal oxides alone it was hardly better than predicting no change. Barriers for electrons failed the same check (1.6 eV off, no better than no change), and oxynitrides, the interface's own dipole and the other properties are unchecked.", "properties": {"barrier for holes": {"bar": "missed, with an error in a change of 0.63 eV, where 0.5 was allowed and predicting no change gives 1.03", "least_change_taken_as_resolved": "0.65 eV"}}, "failed": {"barrier for electrons": "an error in a change of 1.63 eV, against a bar of 0.50 and 1.60 for predicting no change"}}, "known_limit": "Against 12 measured cases on GaN and SiC, ten of this method's conduction edges were within about 0.8 eV, as often high as low. MgO's was about 3 eV too low, and that of an oxide of Al and Ti 1.5 eV too high. So a change in the barrier for electrons between insulators was no better than predicting none.", "caveats": ["By our own rule, a cell is partly crystallised if its cations' strongest Bragg peak is over half a perfect crystal's. Glassy ones have 0.15 to 0.4 of it, and some lie between.", "The hybrid's gaps of these glasses can miss those of real films by about 2 eV either way. Silica's is 9.9 eV against a measured 8.9 (Afanas'ev and Stesmans, 2000), and MgO's barriers on GaN are 2.3 eV for holes and 0.1 for electrons, against a measured 1.2 and 2.8 (Supardan and colleagues, 2019)."], "against_photoemission": "This very pair wasn't compared. In the check's SiO₂ on GaN, the barrier for holes is within 0.1 eV of the median of 2 series of measurements (whose values span 1.2 eV). Nitrogen moves the valence edge, and this design may miss by another amount.", "quench_ps": 13.8, "partly_crystallised": false, "strongest_bragg_peak_of_the_cations": 0.202, "barriers_ev": {"electrons": 3.755, "holes": 0.947}, "r2scan_gap_at_one_k_point_ev": 0.547, "largest_force_left_ev_angstrom": 0.048, "structure_from_learned_potential": {"lattice_angstrom": [[9.567, 5.524, 0.0], [-9.567, 5.524, 0.0], [0.0, 0.0, 46.852]], "sites_fractional": [["Ga", 0.0066, 0.5046, 0.5965], ["Ga", 0.169, 0.8367, 0.5923], ["Ga", 0.9998, 0.0063, 0.6026], ["Ga", 0.1719, 0.3358, 0.5994], ["Ga", 0.3408, 0.6649, 0.5961], ["Ga", 0.3371, 0.1731, 0.5982], ["Ga", 0.5032, 0.5021, 0.597], ["Ga", 0.6658, 0.8284, 0.6023], ["Ga", 0.5012, 0.0007, 0.5982], ["Ga", 0.6793, 0.3401, 0.5976], ["Ga", 0.8379, 0.6716, 0.6], ["Ga", 0.8395, 0.1698, 0.5971], ["N", 0.1753, 0.6728, 0.5847], ["N", 0.3367, 0.0049, 0.5853], ["N", 0.1657, 0.165, 0.5855], ["N", 0.336, 0.4977, 0.5833], ["N", 0.5068, 0.8382, 0.5852], ["N", 0.5093, 0.3375, 0.585], ["N", 0.6697, 0.6686, 0.5856], ["N", 0.83, 0.9964, 0.5865], ["N", 0.6682, 0.1653, 0.5853], ["N", 0.8423, 0.5114, 0.5839], ["N", 0.0041, 0.8412, 0.586], ["N", 0.0066, 0.3354, 0.5838], ["Ga", 0.1676, 0.6661, 0.5423], ["Ga", 0.3352, 0.0022, 0.5426], ["Ga", 0.1653, 0.1658, 0.544], ["Ga", 0.3331, 0.4985, 0.5425], ["Ga", 0.5025, 0.8347, 0.5435], ["Ga", 0.5017, 0.3344, 0.5432], ["Ga", 0.6671, 0.6675, 0.5438], ["Ga", 0.8324, 0.9985, 0.5443], ["Ga", 0.6671, 0.1665, 0.5433], ["Ga", 0.8342, 0.5021, 0.543], ["Ga", 0.9985, 0.8347, 0.5434], ["Ga", 0.0014, 0.3332, 0.5428], ["N", 0.0, 0.5, 0.5298], ["N", 0.1667, 0.8333, 0.5298], ["N", 0.0, 0.0, 0.5298], ["N", 0.1667, 0.3333, 0.5298], ["N", 0.3333, 0.6667, 0.5298], ["N", 0.3333, 0.1667, 0.5298], ["N", 0.5, 0.5, 0.5298], ["N", 0.6667, 0.8333, 0.5298], ["N", 0.5, 0.0, 0.5298], ["N", 0.6667, 0.3333, 0.5298], ["N", 0.8333, 0.6667, 0.5298], ["N", 0.8333, 0.1667, 0.5298], ["Ga", 0.0, 0.5, 0.488], ["Ga", 0.1667, 0.8333, 0.488], ["Ga", 0.0, 0.0, 0.488], ["Ga", 0.1667, 0.3333, 0.488], ["Ga", 0.3333, 0.6667, 0.488], ["Ga", 0.3333, 0.1667, 0.488], ["Ga", 0.5, 0.5, 0.488], ["Ga", 0.6667, 0.8333, 0.488], ["Ga", 0.5, 0.0, 0.488], ["Ga", 0.6667, 0.3333, 0.488], ["Ga", 0.8333, 0.6667, 0.488], ["Ga", 0.8333, 0.1667, 0.488], ["N", 0.1667, 0.6667, 0.4743], ["N", 0.3333, 1.0, 0.4743], ["N", 0.1667, 0.1667, 0.4743], ["N", 0.3333, 0.5, 0.4743], ["N", 0.5, 0.8333, 0.4743], ["N", 0.5, 0.3333, 0.4743], ["N", 0.6667, 0.6667, 0.4743], ["N", 0.8333, 1.0, 0.4743], ["N", 0.6667, 0.1667, 0.4743], ["N", 0.8333, 0.5, 0.4743], ["N", 0.0, 0.8333, 0.4743], ["N", 1.0, 0.3333, 0.4743], ["Ga", 0.1667, 0.6667, 0.4326], ["Ga", 0.3333, 1.0, 0.4326], ["Ga", 0.1667, 0.1667, 0.4326], ["Ga", 0.3333, 0.5, 0.4326], ["Ga", 0.5, 0.8333, 0.4326], ["Ga", 0.5, 0.3333, 0.4326], ["Ga", 0.6667, 0.6667, 0.4326], ["Ga", 0.8333, 1.0, 0.4326], ["Ga", 0.6667, 0.1667, 0.4326], ["Ga", 0.8333, 0.5, 0.4326], ["Ga", 0.0, 0.8333, 0.4326], ["Ga", 1.0, 0.3333, 0.4326], ["N", 0.0, 0.5, 0.4189], ["N", 0.1667, 0.8333, 0.4189], ["N", 0.0, 0.0, 0.4189], ["N", 0.1667, 0.3333, 0.4189], ["N", 0.3333, 0.6667, 0.4189], ["N", 0.3333, 0.1667, 0.4189], ["N", 0.5, 0.5, 0.4189], ["N", 0.6667, 0.8333, 0.4189], ["N", 0.5, 0.0, 0.4189], ["N", 0.6667, 0.3333, 0.4189], ["N", 0.8333, 0.6667, 0.4189], ["N", 0.8333, 0.1667, 0.4189], ["Ga", 0.0, 0.5, 0.3771], ["Ga", 0.1667, 0.8333, 0.3771], ["Ga", 0.0, 0.0, 0.3771], ["Ga", 0.1667, 0.3333, 0.3771], ["Ga", 0.3333, 0.6667, 0.3771], ["Ga", 0.3333, 0.1667, 0.3771], ["Ga", 0.5, 0.5, 0.3771], ["Ga", 0.6667, 0.8333, 0.3771], ["Ga", 0.5, 0.0, 0.3771], ["Ga", 0.6667, 0.3333, 0.3771], ["Ga", 0.8333, 0.6667, 0.3771], ["Ga", 0.8333, 0.1667, 0.3771], ["N", 0.1667, 0.6667, 0.3635], ["N", 0.3333, 1.0, 0.3635], ["N", 0.1667, 0.1667, 0.3635], ["N", 0.3333, 0.5, 0.3635], ["N", 0.5, 0.8333, 0.3635], ["N", 0.5, 0.3333, 0.3635], ["N", 0.6667, 0.6667, 0.3635], ["N", 0.8333, 1.0, 0.3635], ["N", 0.6667, 0.1667, 0.3635], ["N", 0.8333, 0.5, 0.3635], ["N", 0.0, 0.8333, 0.3635], ["N", 1.0, 0.3333, 0.3635], ["H", 0.3333, 1.0, 0.3417], ["H", 0.1667, 0.1667, 0.3417], ["H", 0.3333, 0.5, 0.3417], ["H", 0.5, 0.8333, 0.3417], ["H", 0.6667, 0.6667, 0.3417], ["H", 0.6667, 0.1667, 0.3417], ["H", 0.8333, 0.5, 0.3417], ["H", 0.0, 0.8333, 0.3417], ["H", 1.0, 0.3333, 0.3417], ["Ga", 0.0046, 0.5005, 0.0018], ["Ga", 0.1556, 0.8287, 0.0015], ["Ga", 0.0047, 0.0055, 0.9997], ["Ga", 0.162, 0.3323, 0.9991], ["Ga", 0.3256, 0.6729, 0.9988], ["Ga", 0.3317, 0.1705, 0.0008], ["Ga", 0.4984, 0.502, 0.0014], ["Ga", 0.658, 0.8335, 0.0011], ["Ga", 0.4995, 0.9978, 0.9997], ["Ga", 0.6608, 0.3338, 0.0002], ["Ga", 0.8326, 0.6725, 0.0023], ["Ga", 0.8302, 0.1759, 0.9991], ["N", 0.1634, 0.6678, 0.0157], ["N", 0.3299, 0.9993, 0.0114], ["N", 0.1681, 0.1709, 0.0153], ["N", 0.3303, 0.5043, 0.0112], ["N", 0.4941, 0.8322, 0.0148], ["N", 0.4979, 0.3364, 0.0146], ["N", 0.6628, 0.6683, 0.0149], ["N", 0.8302, 0.0043, 0.0105], ["N", 0.6635, 0.1698, 0.0141], ["N", 0.832, 0.5009, 0.0117], ["N", 0.9948, 0.8368, 0.016], ["N", 0.9969, 0.3303, 0.0147], ["Ga", 0.167, 0.6669, 0.0563], ["Ga", 0.3331, 0.9999, 0.0547], ["Ga", 0.1668, 0.1672, 0.0559], ["Ga", 0.3323, 0.5006, 0.0545], ["Ga", 0.4988, 0.8329, 0.0558], ["Ga", 0.4997, 0.3335, 0.056], ["Ga", 0.6661, 0.6669, 0.0561], ["Ga", 0.8336, 0.001, 0.0544], ["Ga", 0.6666, 0.1668, 0.0555], ["Ga", 0.8334, 0.4999, 0.0551], ["Ga", 0.9998, 0.8343, 0.0564], ["Ga", 0.9998, 0.3321, 0.0558], ["N", 0.0, 0.5, 0.0691], ["N", 0.1667, 0.8333, 0.0691], ["N", 0.0, 0.0, 0.0691], ["N", 0.1667, 0.3333, 0.0691], ["N", 0.3333, 0.6667, 0.0691], ["N", 0.3333, 0.1667, 0.0691], ["N", 0.5, 0.5, 0.0691], ["N", 0.6667, 0.8333, 0.0691], ["N", 0.5, 0.0, 0.0691], ["N", 0.6667, 0.3333, 0.0691], ["N", 0.8333, 0.6667, 0.0691], ["N", 0.8333, 0.1667, 0.0691], ["Ga", 0.0, 0.5, 0.1109], ["Ga", 0.1667, 0.8333, 0.1109], ["Ga", 0.0, 0.0, 0.1109], ["Ga", 0.1667, 0.3333, 0.1109], ["Ga", 0.3333, 0.6667, 0.1109], ["Ga", 0.3333, 0.1667, 0.1109], ["Ga", 0.5, 0.5, 0.1109], ["Ga", 0.6667, 0.8333, 0.1109], ["Ga", 0.5, 0.0, 0.1109], ["Ga", 0.6667, 0.3333, 0.1109], ["Ga", 0.8333, 0.6667, 0.1109], ["Ga", 0.8333, 0.1667, 0.1109], ["N", 0.1667, 0.6667, 0.1245], ["N", 0.3333, 1.0, 0.1245], ["N", 0.1667, 0.1667, 0.1245], ["N", 0.3333, 0.5, 0.1245], ["N", 0.5, 0.8333, 0.1245], ["N", 0.5, 0.3333, 0.1245], ["N", 0.6667, 0.6667, 0.1245], ["N", 0.8333, 1.0, 0.1245], ["N", 0.6667, 0.1667, 0.1245], ["N", 0.8333, 0.5, 0.1245], ["N", 0.0, 0.8333, 0.1245], ["N", 1.0, 0.3333, 0.1245], ["Ga", 0.1667, 0.6667, 0.1663], ["Ga", 0.3333, 1.0, 0.1663], ["Ga", 0.1667, 0.1667, 0.1663], ["Ga", 0.3333, 0.5, 0.1663], ["Ga", 0.5, 0.8333, 0.1663], ["Ga", 0.5, 0.3333, 0.1663], ["Ga", 0.6667, 0.6667, 0.1663], ["Ga", 0.8333, 1.0, 0.1663], ["Ga", 0.6667, 0.1667, 0.1663], ["Ga", 0.8333, 0.5, 0.1663], ["Ga", 0.0, 0.8333, 0.1663], ["Ga", 1.0, 0.3333, 0.1663], ["N", 0.0, 0.5, 0.18], ["N", 0.1667, 0.8333, 0.18], ["N", 0.0, 0.0, 0.18], ["N", 0.1667, 0.3333, 0.18], ["N", 0.3333, 0.6667, 0.18], ["N", 0.3333, 0.1667, 0.18], ["N", 0.5, 0.5, 0.18], ["N", 0.6667, 0.8333, 0.18], ["N", 0.5, 0.0, 0.18], ["N", 0.6667, 0.3333, 0.18], ["N", 0.8333, 0.6667, 0.18], ["N", 0.8333, 0.1667, 0.18], ["Ga", 0.0, 0.5, 0.2217], ["Ga", 0.1667, 0.8333, 0.2217], ["Ga", 0.0, 0.0, 0.2217], ["Ga", 0.1667, 0.3333, 0.2217], ["Ga", 0.3333, 0.6667, 0.2217], ["Ga", 0.3333, 0.1667, 0.2217], ["Ga", 0.5, 0.5, 0.2217], ["Ga", 0.6667, 0.8333, 0.2217], ["Ga", 0.5, 0.0, 0.2217], ["Ga", 0.6667, 0.3333, 0.2217], ["Ga", 0.8333, 0.6667, 0.2217], ["Ga", 0.8333, 0.1667, 0.2217], ["N", 0.1667, 0.6667, 0.2354], ["N", 0.3333, 1.0, 0.2354], ["N", 0.1667, 0.1667, 0.2354], ["N", 0.3333, 0.5, 0.2354], ["N", 0.5, 0.8333, 0.2354], ["N", 0.5, 0.3333, 0.2354], ["N", 0.6667, 0.6667, 0.2354], ["N", 0.8333, 1.0, 0.2354], ["N", 0.6667, 0.1667, 0.2354], ["N", 0.8333, 0.5, 0.2354], ["N", 0.0, 0.8333, 0.2354], ["N", 1.0, 0.3333, 0.2354], ["H", 0.3333, 1.0, 0.2572], ["H", 0.1667, 0.1667, 0.2572], ["H", 0.3333, 0.5, 0.2572], ["H", 0.5, 0.8333, 0.2572], ["H", 0.6667, 0.6667, 0.2572], ["H", 0.6667, 0.1667, 0.2572], ["H", 0.8333, 0.5, 0.2572], ["H", 0.0, 0.8333, 0.2572], ["H", 1.0, 0.3333, 0.2572], ["O", 0.8234, 0.4796, 0.8265], ["Al", 0.0248, 0.3509, 0.7009], ["N", 0.9576, 0.9982, 0.6424], ["Al", 0.8087, 0.7648, 0.8899], ["O", 0.7063, 0.3621, 0.8766], ["O", 0.1875, 0.4983, 0.7054], ["O", 0.639, 0.7845, 0.6422], ["Al", 0.8012, 0.2591, 0.7573], ["Si", 0.9144, 0.9971, 0.8582], ["Al", 0.9883, 0.8311, 0.9479], ["O", 0.0977, 0.625, 0.8159], ["Si", 0.609, 0.4443, 0.8766], ["O", 0.2715, 0.1605, 0.8582], ["Si", 0.3229, 0.0595, 0.7812], ["O", 0.1261, 0.6241, 0.7552], ["Si", 0.4854, 0.4493, 0.8161], ["Al", 0.7563, 0.5687, 0.7633], ["Si", 0.6571, 0.6711, 0.9488], ["Si", 0.9429, 0.5509, 0.803], ["N", 0.7025, 0.1543, 0.7221], ["O", 0.3105, 0.038, 0.8149], ["Si", 0.8863, 0.3643, 0.6476], ["N", 0.262, 0.9124, 0.8682], ["O", 0.7708, 0.9022, 0.8777], ["Al", 0.6214, 0.9285, 0.8765], ["Al", 0.1375, 0.6154, 0.8521], ["Si", 0.1891, 0.8514, 0.6856], ["O", 0.8684, 0.0279, 0.8278], ["O", 0.5013, 0.1412, 0.8565], ["O", 0.0642, 0.7459, 0.9672], ["Si", 0.7168, 0.2828, 0.6968], ["O", 0.89, 0.2104, 0.6366], ["O", 0.4637, 0.6008, 0.8718], ["O", 0.489, 0.1654, 0.7733], ["Al", 0.0872, 0.8298, 0.8845], ["O", 0.3413, 0.2201, 0.9608], ["O", 0.9572, 0.5212, 0.9276], ["O", 0.7295, 0.6647, 0.7371], ["O", 0.1414, 0.2824, 0.9616], ["O", 0.7165, 0.1164, 0.8727], ["O", 0.4535, 0.9643, 0.6383], ["Si", 0.5222, 0.6416, 0.6578], ["Si", 0.4605, 0.672, 0.8411], ["Al", 0.2019, 0.2215, 0.8821], ["O", 0.6122, 0.2987, 0.9612], ["O", 0.0201, 0.6696, 0.8673], ["Si", 0.3319, 0.559, 0.8932], ["Al", 0.4065, 0.797, 0.6563], ["O", 0.517, 0.3924, 0.9055], ["Si", 0.289, 0.6586, 0.6996], ["O", 0.6777, 0.4027, 0.7024], ["O", 0.0357, 0.3024, 0.8243], ["O", 0.3107, 0.7315, 0.962], ["O", 0.8117, 0.7198, 0.9636], ["O", 0.0366, 0.2165, 0.6839], ["Al", 0.1271, 0.6601, 0.9439], ["O", 0.3856, 0.6642, 0.6332], ["O", 0.3766, 0.5948, 0.9256], ["O", 0.2586, 0.1532, 0.7676], ["O", 0.2141, 0.3343, 0.6372], ["O", 0.5955, 0.7681, 0.9625], ["Si", 0.6749, 0.0036, 0.7045], ["Si", 0.1726, 0.1644, 0.949], ["Al", 0.6412, 0.1643, 0.9463], ["O", 0.9695, 0.3465, 0.737], ["Si", 0.2209, 0.7819, 0.7436], ["O", 0.3424, 0.7613, 0.7277], ["O", 0.6716, 0.8637, 0.7186], ["O", 0.3816, 0.349, 0.6837], ["O", 0.2001, 0.1658, 0.9158], ["O", 0.5214, 0.9415, 0.6863], ["O", 0.1373, 0.8157, 0.7186], ["O", 0.2155, 0.393, 0.8837], ["O", 0.7501, 0.3514, 0.6327], ["O", 0.0173, 0.1514, 0.8729], ["Al", 0.5006, 0.3437, 0.9419], ["O", 0.2914, 0.5904, 0.8322], ["O", 0.9596, 0.8117, 0.9115], ["Si", 0.7195, 0.7485, 0.71], ["O", 0.7173, 0.3814, 0.7571], ["O", 0.8567, 0.825, 0.69], ["N", 0.0597, 0.0048, 0.9621], ["O", 0.7508, 0.5966, 0.8741], ["O", 0.0263, 0.4919, 0.6345], ["Al", 0.5346, 0.4268, 0.7037], ["O", 0.1864, 0.7921, 0.9173], ["Si", 0.0773, 0.4603, 0.7609], ["O", 0.0444, 0.1378, 0.7864], ["Si", 0.5498, 0.3234, 0.7632], ["N", 0.499, 0.8751, 0.9059], ["O", 0.2555, 0.6483, 0.8823], ["O", 0.5319, 0.6155, 0.8181], ["Si", 0.6236, 0.1868, 0.8797], ["N", 0.2424, 0.741, 0.6746], ["O", 0.5969, 0.1959, 0.672], ["Al", 0.4616, 0.7791, 0.9391], ["O", 0.8237, 0.2535, 0.9599], ["O", 0.776, 0.0342, 0.6772], ["O", 0.2745, 0.9102, 0.7657], ["O", 0.9935, 0.441, 0.8643], ["O", 0.5283, 0.4089, 0.8464], ["O", 0.5849, 0.4479, 0.7885], ["Si", 0.9267, 0.8433, 0.6584], ["O", 0.9053, 0.6465, 0.7824], ["Al", 0.204, 0.4339, 0.8126], ["Si", 0.3456, 0.3299, 0.6507], ["Si", 0.9338, 0.1611, 0.8055], ["O", 0.6049, 0.6134, 0.6883], ["O", 0.4316, 0.6773, 0.6821], ["O", 0.0745, 0.4856, 0.9657], ["Si", 0.9564, 0.3848, 0.9406], ["O", 0.0775, 0.8551, 0.6641], ["O", 0.5318, 0.8358, 0.8451], ["O", 0.3661, 0.2088, 0.6363], ["O", 0.3251, 0.0126, 0.6831], ["O", 0.4823, 0.371, 0.7387], ["Si", 0.4715, 0.0442, 0.6703], ["O", 0.8442, 0.7087, 0.6378], ["O", 0.5504, 0.5093, 0.9606], ["O", 0.6771, 0.6982, 0.9162], ["O", 0.9419, 0.4259, 0.7821], ["N", 0.1882, 0.4098, 0.7726], ["O", 0.9721, 0.8897, 0.8626], ["Si", 0.9249, 0.1133, 0.6611], ["O", 0.5809, 0.1715, 0.9129], ["O", 0.8155, 0.1578, 0.7847], ["N", 0.3148, 0.3474, 0.8092], ["O", 0.9747, 0.2972, 0.9158], ["O", 0.5569, 0.0024, 0.9629], ["Al", 0.0172, 0.3141, 0.88], ["Si", 0.2061, 0.2584, 0.781], ["Al", 0.8698, 0.5068, 0.8626], ["O", 0.4863, 0.4954, 0.639], ["Si", 0.333, 0.0603, 0.8497], ["Al", 0.328, 0.8362, 0.8938], ["N", 0.8806, 0.357, 0.6828]]}, "structure_after_r2scan": {"lattice_angstrom": [[9.567, 5.524, 0.0], [-9.567, 5.524, 0.0], [0.0, 0.0, 46.852]], "sites_fractional": [["Ga", 0.0058, 0.5022, 0.5972], ["Ga", 0.1685, 0.8353, 0.5929], ["Ga", 0.9992, 0.0031, 0.6029], ["Ga", 0.1722, 0.3348, 0.6], ["Ga", 0.3379, 0.6634, 0.5954], ["Ga", 0.3368, 0.1715, 0.5987], ["Ga", 0.5017, 0.5009, 0.5975], ["Ga", 0.6633, 0.825, 0.6024], ["Ga", 0.5006, 0.998, 0.5986], ["Ga", 0.6787, 0.3377, 0.5983], ["Ga", 0.8372, 0.6696, 0.6004], ["Ga", 0.8391, 0.1675, 0.5976], ["N", 0.1721, 0.6707, 0.5843], ["N", 0.3366, 0.0034, 0.5855], ["N", 0.1654, 0.1634, 0.5858], ["N", 0.3353, 0.4952, 0.5832], ["N", 0.5067, 0.837, 0.5848], ["N", 0.5092, 0.3367, 0.5853], ["N", 0.6691, 0.6665, 0.5858], ["N", 0.8296, 0.9943, 0.5868], ["N", 0.6678, 0.1632, 0.5854], ["N", 0.8415, 0.5092, 0.5843], ["N", 0.003, 0.8389, 0.5861], ["N", 0.0061, 0.3333, 0.584], ["Ga", 0.1669, 0.6659, 0.5424], ["Ga", 0.3352, 0.0021, 0.5429], ["Ga", 0.1653, 0.1659, 0.5443], ["Ga", 0.333, 0.4979, 0.5426], ["Ga", 0.5028, 0.8348, 0.5435], ["Ga", 0.5018, 0.3344, 0.5436], ["Ga", 0.6669, 0.6672, 0.544], ["Ga", 0.8322, 0.9983, 0.5446], ["Ga", 0.667, 0.1661, 0.5436], ["Ga", 0.8342, 0.5019, 0.5434], ["Ga", 0.9984, 0.8345, 0.5436], ["Ga", 0.0016, 0.333, 0.5431], ["N", 0.0, 0.5, 0.5298], ["N", 0.1667, 0.8333, 0.5298], ["N", 0.0, 0.0, 0.5298], ["N", 0.1667, 0.3333, 0.5298], ["N", 0.3333, 0.6667, 0.5298], ["N", 0.3333, 0.1667, 0.5298], ["N", 0.5, 0.5, 0.5298], ["N", 0.6667, 0.8333, 0.5298], ["N", 0.5, 0.0, 0.5298], ["N", 0.6667, 0.3333, 0.5298], ["N", 0.8333, 0.6667, 0.5298], ["N", 0.8333, 0.1667, 0.5298], ["Ga", 0.0, 0.5, 0.488], ["Ga", 0.1667, 0.8333, 0.488], ["Ga", 0.0, 0.0, 0.488], ["Ga", 0.1667, 0.3333, 0.488], ["Ga", 0.3333, 0.6667, 0.488], ["Ga", 0.3333, 0.1667, 0.488], ["Ga", 0.5, 0.5, 0.488], ["Ga", 0.6667, 0.8333, 0.488], ["Ga", 0.5, 0.0, 0.488], ["Ga", 0.6667, 0.3333, 0.488], ["Ga", 0.8333, 0.6667, 0.488], ["Ga", 0.8333, 0.1667, 0.488], ["N", 0.1667, 0.6667, 0.4743], ["N", 0.3333, 1.0, 0.4743], ["N", 0.1667, 0.1667, 0.4743], ["N", 0.3333, 0.5, 0.4743], ["N", 0.5, 0.8333, 0.4743], ["N", 0.5, 0.3333, 0.4743], ["N", 0.6667, 0.6667, 0.4743], ["N", 0.8333, 1.0, 0.4743], ["N", 0.6667, 0.1667, 0.4743], ["N", 0.8333, 0.5, 0.4743], ["N", 0.0, 0.8333, 0.4743], ["N", 1.0, 0.3333, 0.4743], ["Ga", 0.1667, 0.6667, 0.4326], ["Ga", 0.3333, 1.0, 0.4326], ["Ga", 0.1667, 0.1667, 0.4326], ["Ga", 0.3333, 0.5, 0.4326], ["Ga", 0.5, 0.8333, 0.4326], ["Ga", 0.5, 0.3333, 0.4326], ["Ga", 0.6667, 0.6667, 0.4326], ["Ga", 0.8333, 1.0, 0.4326], ["Ga", 0.6667, 0.1667, 0.4326], ["Ga", 0.8333, 0.5, 0.4326], ["Ga", 0.0, 0.8333, 0.4326], ["Ga", 1.0, 0.3333, 0.4326], ["N", 0.0, 0.5, 0.4189], ["N", 0.1667, 0.8333, 0.4189], ["N", 0.0, 0.0, 0.4189], ["N", 0.1667, 0.3333, 0.4189], ["N", 0.3333, 0.6667, 0.4189], ["N", 0.3333, 0.1667, 0.4189], ["N", 0.5, 0.5, 0.4189], ["N", 0.6667, 0.8333, 0.4189], ["N", 0.5, 0.0, 0.4189], ["N", 0.6667, 0.3333, 0.4189], ["N", 0.8333, 0.6667, 0.4189], ["N", 0.8333, 0.1667, 0.4189], ["Ga", 0.0, 0.5, 0.3771], ["Ga", 0.1667, 0.8333, 0.3771], ["Ga", 0.0, 0.0, 0.3771], ["Ga", 0.1667, 0.3333, 0.3771], ["Ga", 0.3333, 0.6667, 0.3771], ["Ga", 0.3333, 0.1667, 0.3771], ["Ga", 0.5, 0.5, 0.3771], ["Ga", 0.6667, 0.8333, 0.3771], ["Ga", 0.5, 0.0, 0.3771], ["Ga", 0.6667, 0.3333, 0.3771], ["Ga", 0.8333, 0.6667, 0.3771], ["Ga", 0.8333, 0.1667, 0.3771], ["N", 0.1667, 0.6667, 0.3635], ["N", 0.3333, 1.0, 0.3635], ["N", 0.1667, 0.1667, 0.3635], ["N", 0.3333, 0.5, 0.3635], ["N", 0.5, 0.8333, 0.3635], ["N", 0.5, 0.3333, 0.3635], ["N", 0.6667, 0.6667, 0.3635], ["N", 0.8333, 1.0, 0.3635], ["N", 0.6667, 0.1667, 0.3635], ["N", 0.8333, 0.5, 0.3635], ["N", 0.0, 0.8333, 0.3635], ["N", 1.0, 0.3333, 0.3635], ["H", 0.3333, 1.0, 0.3417], ["H", 0.1667, 0.1667, 0.3417], ["H", 0.3333, 0.5, 0.3417], ["H", 0.5, 0.8333, 0.3417], ["H", 0.6667, 0.6667, 0.3417], ["H", 0.6667, 0.1667, 0.3417], ["H", 0.8333, 0.5, 0.3417], ["H", 0.0, 0.8333, 0.3417], ["H", 1.0, 0.3333, 0.3417], ["Ga", 0.0042, 0.4979, 0.0013], ["Ga", 0.1552, 0.8262, 0.0012], ["Ga", 0.0041, 0.0023, 0.9994], ["Ga", 0.1605, 0.3295, 0.9987], ["Ga", 0.3259, 0.6702, 0.9985], ["Ga", 0.3308, 0.1686, 0.0007], ["Ga", 0.4985, 0.4991, 0.0011], ["Ga", 0.6559, 0.8304, 0.0003], ["Ga", 0.5, 0.9968, 0.9999], ["Ga", 0.6599, 0.3306, 0.9999], ["Ga", 0.8322, 0.6703, 0.0022], ["Ga", 0.8287, 0.1731, 0.9988], ["N", 0.1636, 0.6653, 0.0155], ["N", 0.3293, 0.9974, 0.0115], ["N", 0.1672, 0.1685, 0.0152], ["N", 0.33, 0.5012, 0.011], ["N", 0.4935, 0.8296, 0.0146], ["N", 0.4976, 0.3341, 0.0145], ["N", 0.6623, 0.6664, 0.0147], ["N", 0.8289, 0.0011, 0.0103], ["N", 0.6641, 0.1688, 0.0145], ["N", 0.8318, 0.4988, 0.0115], ["N", 0.9948, 0.8341, 0.0159], ["N", 0.9962, 0.328, 0.0147], ["Ga", 0.167, 0.6667, 0.056], ["Ga", 0.333, 0.9997, 0.0546], ["Ga", 0.1667, 0.167, 0.0557], ["Ga", 0.3321, 0.5002, 0.0542], ["Ga", 0.4988, 0.8325, 0.0555], ["Ga", 0.4997, 0.3333, 0.0558], ["Ga", 0.6659, 0.6669, 0.0559], ["Ga", 0.8332, 0.0007, 0.0541], ["Ga", 0.6668, 0.167, 0.0555], ["Ga", 0.8332, 0.4995, 0.0548], ["Ga", 0.9998, 0.8341, 0.0563], ["Ga", 0.9997, 0.3318, 0.0556], ["N", 0.0, 0.5, 0.0691], ["N", 0.1667, 0.8333, 0.0691], ["N", 0.0, 0.0, 0.0691], ["N", 0.1667, 0.3333, 0.0691], ["N", 0.3333, 0.6667, 0.0691], ["N", 0.3333, 0.1667, 0.0691], ["N", 0.5, 0.5, 0.0691], ["N", 0.6667, 0.8333, 0.0691], ["N", 0.5, 0.0, 0.0691], ["N", 0.6667, 0.3333, 0.0691], ["N", 0.8333, 0.6667, 0.0691], ["N", 0.8333, 0.1667, 0.0691], ["Ga", 0.0, 0.5, 0.1109], ["Ga", 0.1667, 0.8333, 0.1109], ["Ga", 0.0, 0.0, 0.1109], ["Ga", 0.1667, 0.3333, 0.1109], ["Ga", 0.3333, 0.6667, 0.1109], ["Ga", 0.3333, 0.1667, 0.1109], ["Ga", 0.5, 0.5, 0.1109], ["Ga", 0.6667, 0.8333, 0.1109], ["Ga", 0.5, 0.0, 0.1109], ["Ga", 0.6667, 0.3333, 0.1109], ["Ga", 0.8333, 0.6667, 0.1109], ["Ga", 0.8333, 0.1667, 0.1109], ["N", 0.1667, 0.6667, 0.1245], ["N", 0.3333, 1.0, 0.1245], ["N", 0.1667, 0.1667, 0.1245], ["N", 0.3333, 0.5, 0.1245], ["N", 0.5, 0.8333, 0.1245], ["N", 0.5, 0.3333, 0.1245], ["N", 0.6667, 0.6667, 0.1245], ["N", 0.8333, 1.0, 0.1245], ["N", 0.6667, 0.1667, 0.1245], ["N", 0.8333, 0.5, 0.1245], ["N", 0.0, 0.8333, 0.1245], ["N", 1.0, 0.3333, 0.1245], ["Ga", 0.1667, 0.6667, 0.1663], ["Ga", 0.3333, 1.0, 0.1663], ["Ga", 0.1667, 0.1667, 0.1663], ["Ga", 0.3333, 0.5, 0.1663], ["Ga", 0.5, 0.8333, 0.1663], ["Ga", 0.5, 0.3333, 0.1663], ["Ga", 0.6667, 0.6667, 0.1663], ["Ga", 0.8333, 1.0, 0.1663], ["Ga", 0.6667, 0.1667, 0.1663], ["Ga", 0.8333, 0.5, 0.1663], ["Ga", 0.0, 0.8333, 0.1663], ["Ga", 1.0, 0.3333, 0.1663], ["N", 0.0, 0.5, 0.18], ["N", 0.1667, 0.8333, 0.18], ["N", 0.0, 0.0, 0.18], ["N", 0.1667, 0.3333, 0.18], ["N", 0.3333, 0.6667, 0.18], ["N", 0.3333, 0.1667, 0.18], ["N", 0.5, 0.5, 0.18], ["N", 0.6667, 0.8333, 0.18], ["N", 0.5, 0.0, 0.18], ["N", 0.6667, 0.3333, 0.18], ["N", 0.8333, 0.6667, 0.18], ["N", 0.8333, 0.1667, 0.18], ["Ga", 0.0, 0.5, 0.2217], ["Ga", 0.1667, 0.8333, 0.2217], ["Ga", 0.0, 0.0, 0.2217], ["Ga", 0.1667, 0.3333, 0.2217], ["Ga", 0.3333, 0.6667, 0.2217], ["Ga", 0.3333, 0.1667, 0.2217], ["Ga", 0.5, 0.5, 0.2217], ["Ga", 0.6667, 0.8333, 0.2217], ["Ga", 0.5, 0.0, 0.2217], ["Ga", 0.6667, 0.3333, 0.2217], ["Ga", 0.8333, 0.6667, 0.2217], ["Ga", 0.8333, 0.1667, 0.2217], ["N", 0.1667, 0.6667, 0.2354], ["N", 0.3333, 1.0, 0.2354], ["N", 0.1667, 0.1667, 0.2354], ["N", 0.3333, 0.5, 0.2354], ["N", 0.5, 0.8333, 0.2354], ["N", 0.5, 0.3333, 0.2354], ["N", 0.6667, 0.6667, 0.2354], ["N", 0.8333, 1.0, 0.2354], ["N", 0.6667, 0.1667, 0.2354], ["N", 0.8333, 0.5, 0.2354], ["N", 0.0, 0.8333, 0.2354], ["N", 1.0, 0.3333, 0.2354], ["H", 0.3333, 1.0, 0.2572], ["H", 0.1667, 0.1667, 0.2572], ["H", 0.3333, 0.5, 0.2572], ["H", 0.5, 0.8333, 0.2572], ["H", 0.6667, 0.6667, 0.2572], ["H", 0.6667, 0.1667, 0.2572], ["H", 0.8333, 0.5, 0.2572], ["H", 0.0, 0.8333, 0.2572], ["H", 1.0, 0.3333, 0.2572], ["O", 0.8243, 0.4724, 0.8253], ["Al", 0.0271, 0.3419, 0.7011], ["N", 0.9609, 0.9912, 0.6429], ["Al", 0.8065, 0.7501, 0.8891], ["O", 0.7034, 0.3462, 0.8755], ["O", 0.1906, 0.4877, 0.705], ["O", 0.6348, 0.7779, 0.6423], ["Al", 0.8045, 0.2488, 0.7575], ["Si", 0.9087, 0.9794, 0.8576], ["Al", 0.9891, 0.8244, 0.9473], ["O", 0.1, 0.6226, 0.8162], ["Si", 0.6068, 0.4288, 0.8761], ["O", 0.2656, 0.1423, 0.8584], ["Si", 0.3236, 0.0452, 0.7808], ["O", 0.1345, 0.6113, 0.7558], ["Si", 0.4856, 0.4339, 0.8155], ["Al", 0.7578, 0.5568, 0.7639], ["Si", 0.6581, 0.6633, 0.9485], ["Si", 0.9476, 0.5438, 0.8024], ["N", 0.7038, 0.1438, 0.7223], ["O", 0.3064, 0.0248, 0.8144], ["Si", 0.8891, 0.3582, 0.648], ["N", 0.2569, 0.8941, 0.8672], ["O", 0.7648, 0.8844, 0.8769], ["Al", 0.6153, 0.9106, 0.8758], ["Al", 0.1331, 0.5998, 0.8518], ["Si", 0.1928, 0.8409, 0.686], ["O", 0.8652, 0.0103, 0.8271], ["O", 0.4957, 0.1248, 0.8565], ["O", 0.0647, 0.7397, 0.9671], ["Si", 0.7191, 0.2723, 0.6972], ["O", 0.8942, 0.2045, 0.6368], ["O", 0.4581, 0.5829, 0.8711], ["O", 0.4907, 0.1533, 0.7741], ["Al", 0.0837, 0.8141, 0.8839], ["O", 0.3398, 0.2165, 0.9609], ["O", 0.9542, 0.5128, 0.9278], ["O", 0.7312, 0.6541, 0.7378], ["O", 0.1366, 0.2735, 0.9616], ["O", 0.7111, 0.0984, 0.872], ["O", 0.4549, 0.9578, 0.6384], ["Si", 0.5359, 0.635, 0.6599], ["Si", 0.4551, 0.6539, 0.8402], ["Al", 0.1944, 0.2039, 0.8815], ["O", 0.6104, 0.2914, 0.9611], ["O", 0.0153, 0.6512, 0.8682], ["Si", 0.325, 0.5403, 0.892], ["Al", 0.4106, 0.7877, 0.6558], ["O", 0.5163, 0.3795, 0.9052], ["Si", 0.2918, 0.6475, 0.6991], ["O", 0.6805, 0.3929, 0.7025], ["O", 0.0368, 0.2826, 0.8244], ["O", 0.3104, 0.7193, 0.9611], ["O", 0.8126, 0.7161, 0.9636], ["O", 0.0402, 0.2084, 0.6842], ["Al", 0.1256, 0.6517, 0.9436], ["O", 0.3753, 0.6581, 0.6317], ["O", 0.3685, 0.5719, 0.9247], ["O", 0.2573, 0.1344, 0.7661], ["O", 0.2175, 0.3309, 0.6375], ["O", 0.5919, 0.757, 0.962], ["Si", 0.678, 0.9945, 0.7047], ["Si", 0.1713, 0.158, 0.9487], ["Al", 0.6419, 0.1586, 0.946], ["O", 0.9709, 0.3364, 0.7369], ["Si", 0.2259, 0.7681, 0.7436], ["O", 0.3477, 0.7492, 0.7273], ["O", 0.676, 0.8551, 0.7188], ["O", 0.3869, 0.3471, 0.6841], ["O", 0.1989, 0.158, 0.9157], ["O", 0.526, 0.9309, 0.6858], ["O", 0.1403, 0.8015, 0.7189], ["O", 0.2085, 0.3752, 0.8826], ["O", 0.7528, 0.3442, 0.6328], ["O", 0.009, 0.1321, 0.8733], ["Al", 0.4996, 0.3367, 0.9415], ["O", 0.286, 0.5694, 0.8317], ["O", 0.9575, 0.8, 0.9113], ["Si", 0.7276, 0.7427, 0.7111], ["O", 0.7208, 0.3692, 0.7572], ["O", 0.8636, 0.8189, 0.6907], ["N", 0.0604, 0.9979, 0.962], ["O", 0.748, 0.5811, 0.874], ["O", 0.0282, 0.487, 0.6348], ["Al", 0.5383, 0.4163, 0.7046], ["O", 0.1847, 0.7804, 0.9169], ["Si", 0.0806, 0.4464, 0.7612], ["O", 0.0454, 0.1186, 0.7862], ["Si", 0.5534, 0.3104, 0.7634], ["N", 0.4942, 0.8583, 0.9055], ["O", 0.2503, 0.6316, 0.8819], ["O", 0.5293, 0.5992, 0.8176], ["Si", 0.6202, 0.171, 0.879], ["N", 0.2475, 0.7326, 0.6747], ["O", 0.6003, 0.1858, 0.6721], ["Al", 0.4538, 0.754, 0.9372], ["O", 0.8242, 0.2481, 0.9599], ["O", 0.7795, 0.0253, 0.6774], ["O", 0.2815, 0.8965, 0.7657], ["O", 0.988, 0.4236, 0.8629], ["O", 0.5266, 0.3935, 0.846], ["O", 0.5898, 0.4374, 0.7882], ["Si", 0.9324, 0.8371, 0.659], ["O", 0.9121, 0.6376, 0.7809], ["Al", 0.2051, 0.4119, 0.8124], ["Si", 0.3486, 0.3269, 0.6513], ["Si", 0.9349, 0.1439, 0.8049], ["O", 0.6146, 0.6073, 0.6889], ["O", 0.4336, 0.6641, 0.6812], ["O", 0.0736, 0.4787, 0.9655], ["Si", 0.956, 0.3769, 0.9401], ["O", 0.082, 0.8457, 0.6642], ["O", 0.525, 0.8175, 0.8446], ["O", 0.3691, 0.2058, 0.6367], ["O", 0.3289, 0.0029, 0.6842], ["O", 0.4842, 0.3568, 0.7391], ["Si", 0.4743, 0.034, 0.6707], ["O", 0.8445, 0.7027, 0.6384], ["O", 0.552, 0.5023, 0.9607], ["O", 0.6759, 0.6864, 0.9159], ["O", 0.9474, 0.4156, 0.7827], ["N", 0.1871, 0.3899, 0.7724], ["O", 0.9669, 0.8723, 0.8622], ["Si", 0.9282, 0.1065, 0.6614], ["O", 0.5831, 0.1606, 0.9125], ["O", 0.8185, 0.1446, 0.7841], ["N", 0.317, 0.3278, 0.8082], ["O", 0.9723, 0.2886, 0.9152], ["O", 0.5621, 0.0024, 0.964], ["Al", 0.0111, 0.2973, 0.8789], ["Si", 0.2067, 0.24, 0.7801], ["Al", 0.866, 0.4917, 0.8614], ["O", 0.4899, 0.4925, 0.6395], ["Si", 0.3275, 0.0431, 0.8492], ["Al", 0.3245, 0.8212, 0.893], ["N", 0.8828, 0.3478, 0.683]]}, "definitions": "The barrier for holes is the channel's valence edge less the insulator's, and that for electrons is the insulator's conduction edge less the channel's. By our own rule, the glass's valence edge passes over one filled level for every 20 anions, which in oxides usually puts it 0.2 to 0.7 eV under the highest, and with nitrogen can put it further. Its conduction edge passes over up to as many empty levels that are spread over fewer than ten atoms.", "run_times": ["r²SCAN and HSE06 on the channel's crystal (4 atoms): 11 s on 16 vCPUs (Intel Xeon).", "melt, quench and vibrations of the glass with PET-MAD, 6 runs (122 atoms): 3,260 to 3,949 s each on 4 vCPUs (AMD EPYC).", "r²SCAN relaxation of the glass in the DFT code, 6 runs (122 atoms): 110 to 464 s each on 16 vCPUs (AMD EPYC, Intel Xeon).", "levels of the glass in the DFT code, once with HSE06 and twice with dielectric-dependent PBE0, 6 runs (122 atoms): 209 to 330 s each on 16 vCPUs (AMD EPYC, Intel Xeon).", "melt and quench of the insulator on the channel with PET-MAD, 10 runs (304 atoms): 671 to 2,157 s each on 16 vCPUs (AMD EPYC, Intel Xeon).", "r²SCAN relaxation of the stack in the DFT code, 10 runs (394 atoms): 447 to 1,573 s each on 16 vCPUs (AMD EPYC, Intel Xeon)."]}